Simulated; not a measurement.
{"formula": "CaIrGe3", "space_group": "I4mm", "property": "orbital make-up of the electronic states", "method": {"name": "r²SCAN, with Löwdin's projections of the states", "program": "our DFT code", "known_error": "In our tests on 61 crystals, our DFT code and VASP agreed within 0.05 eV on a centre and 1 point on a share nine times in ten, but another choice of orbitals often changes a share by 10 to 60% of itself, and typically moves a centre by 0.1 eV, or by 0.3 for an early metal's d and 0.7 for a metal's p."}, "notes": ["Our DFT code projects the states on free atoms' orbitals, made orthogonal by Löwdin's method, and our own script averages over energy, so counts and shares are approximate.", "A shell's centre is the mean energy of the middle 80% of its filled states, over all its element's atoms, and its marks are the means around their 10% and 90% points. Its count includes its share of the bonds, so a formally empty shell has one too.", "Energies are from the Fermi level, and states are counted down to −12 eV, or −17 for Ge 4s and Ge 4p. A shell may have gaps between its marks, so its centre is a mean and needn't be a level. Weight in a distant band can pull a mark far out, and the centre too.", "Densities of states are of both spins, and are converged to about 5%, except beside narrow peaks and in dips. Those at the Fermi level are averaged over about 0.1 eV, so beside a steep edge they take in its tail.", "The rest of the states lies in shells that aren't named, such as most elements' outer s, or in no orbital, as between the atoms. Most metals' empty p shells aren't projected on, so their neighbours' counts and shares take in part of that weight.", "The empty d shell of Ca is projected on for the shares, and not for the counts.", "The d shell of Ca is wide enough to take in part of the neighbours' states, so its weight at the Fermi level can be too high.", "These states are calculated without spin–orbit coupling, which would split Ir 5d."], "structure": {"cell": {"a": 4.413, "c": 10.004}, "sites": [["Ca", "2a", 0, 0, 0], ["Ir", "2a", 0, 0, 0.3511], ["Ge", "2a", 0, 0, 0.5877], ["Ge", "4b", 0, 0.5, 0.245]], "relaxed_in": "r²SCAN", "starting_structure": "a calculated one, made by putting other elements into a structure from the Materials Project or the Crystallography Open Database and relaxing it with the learned potential PET-OMat"}, "values": {"filled_shells": {"Ir 5d": {"electrons_per_atom": 8.2, "centre_eV": -3.22, "lower_mark_eV": -5.5, "upper_mark_eV": -1.2}, "Ge 4s": {"electrons_per_atom": 1.5, "centre_eV": -8.56, "lower_mark_eV": -11.6, "upper_mark_eV": -2.5}, "Ge 4p": {"electrons_per_atom": 2.8, "centre_eV": -3.56, "lower_mark_eV": -8.3, "upper_mark_eV": -0.7}}, "states_at_the_fermi_level_per_eV_per_atom": 0.32, "mean_states_per_eV_per_atom_in_ranges_from_the_fermi_level": {"−1.5 to 0 eV": 0.47, "−0.3 to 0 eV": 0.33, "0 to 0.3 eV": 0.31, "0 to 1.5 eV": 0.28}, "shares_at_the_fermi_level_percent": {"Ge 4p": 49, "Ir 5d": 23, "Ca 3d": 12, "Ge 4s": 9, "the rest": 8}, "states_at_the_fermi_level_per_eV_per_atom_of_its_element": {"Ca 3d": 0.19, "Ir 5d": 0.36, "Ge 4s": 0.047, "Ge 4p": 0.26}}, "ground_state": {"method": "r²SCAN", "program": "our DFT code", "energy_above_hull_meV_per_atom": 1, "magnetic_order": "none"}, "notes_on_the_results": {"notes": ["Within 1.5 eV of the Fermi level the density of states, per eV and atom and averaged over about 0.1 eV, is highest (0.59) at −0.90 eV. Within 1.5 eV of the Fermi level it is lowest (0.19) at the upper end of that range."]}, "run_times": {"this_property": ["Our DFT code, r²SCAN single point with density of states, 2 runs (5 atoms, 9×9×9 k-mesh, 16×16×16 k-mesh for the density of states): 51 to 61 s each on 4 vCPUs (AMD EPYC).", "Of these, the runs added for the analysis of the shells (methods run: r²SCAN) used 4.1 vCPU-minutes.", "Of these, the runs added for the analysis of the Fermi level (methods run: r²SCAN) used 3.4 vCPU-minutes.", "A calculation may also rest on runs that weren't added for it."]}}